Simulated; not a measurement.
{"title": "On fluorinated bixbyite Y₂O₃(111), with 3.1 F per nm², one Y atom takes 2 OCH₃ in exchange for the surface's halide", "sort": "ligand exchange", "process": "A model of a step in thermal atomic layer etching. Materials and reagents are varied systematically, so this pair needn't be a known or workable etch.", "surface": "fluorinated bixbyite Y₂O₃(111), with 3.1 F per nm². The reacting atom is one of the top Y atoms, chosen for its bonds to F. It starts with 3 O and 3 F as neighbours, of which no F is terminal.", "notation": "Each energy is that of its equation's right side less the left, so it's negative where energy is released. What isn't in square brackets is a gas.", "series": [{"series": "On fluorides and fluorinated surfaces, a metal atom takes 2 OCH₃ in exchange for the surface's halide", "what_changes": "the surface", "here": "fluorinated bixbyite Y₂O₃(111), with 3.1 F per nm²"}, {"series": "On fluorinated bixbyite Y₂O₃(111), with 3.1 F per nm², one Y atom takes 2 of an anionic ligand in exchange for the surface's halide", "what_changes": "the ligand", "here": "OCH₃"}, {"series": "On fluorinated bixbyite Y₂O₃(111), with 3.1 F per nm², one Y atom takes one OCH₃ after another", "what_changes": "their number", "here": 2}], "method": {"slab": "The slab was cut from the bulk crystal, with 3 trilayers, of which the lowest is held. Some of the top layer's O were each exchanged for two F, at places that were sought with the learned potential PET-MAD and ranked in r²SCAN+rVV10. Its back has the same ending, which is held too. For this record DFT relaxed all but the 43 held atoms of the slab's 126 (Y₄₈O₆₆F₁₂), in a periodic cell of 14.97 by 14.97 Å at 120° (1.94 nm²) that is 27.5 Å high.", "dft": "Plane-wave PAW DFT in our DFT code, with a cutoff of 570 eV (around which the plane waves fade out), the Γ point alone, Gaussian smearing of 0.02 eV and a dipole correction. Each gas is one molecule in a box, at the same cutoff. Structures were converged on r²SCAN+rVV10's own forces, to 0.03 eV/Å unless a doubt says otherwise, by our optimiser, in which a learned potential only chooses the next point. Each energy is then a single point with a search for lower electronic states, magnetic ones included. The values in HSE06-D3(BJ), rev-vdW-DF2, RPBE and ωB97M-V are such single points on r²SCAN+rVV10's structures, and not those methods' own minima or saddles. RPBE has no dispersion term, so can put a state that dispersion binds, as it does a large adsorbed molecule, far too high.", "search": "Each changed surface was searched with the potential PET-MAD-S 1.6, learned from r²SCAN without spin, with D3(BJ) added, in 144 to 528 relaxations from random starts, short hot dynamics, ligands placed anew and hops of anions. Only forms in which every ligand is whole and bonded to the reacting atom, and no other metal atom has moved by over 1.6 Å, were counted. Those counts include a deeper search, from new starts and with more moves of anions, for the surface with 2 OCH₃ on its Y atom and 2 F fewer and the surface without its Y atom and 3 F. The vacancy was also searched without the limit on moves, which found nothing over 0.1 eV below the given form. More starts were then made from these states' forms and their relatives' (with other ligands, or more or fewer, on this slab or a like one), and most were first relaxed and ranked with a second learned potential. Such a start led DFT to the given form of [the surface without its Y atom and 3 F]. This record's counts and times leave out that ranking, and the starts that weren't kept. Molecules' shapes and spins were searched with the learned potential OrbMol-v2. DFT relaxed the lowest one or few of each, and its own lowest is given. A lower form may exist."}, "known_errors": ["This sort missed our check against the temperatures at which chlorosilanes and TiCl₄ begin to etch fluoride powders, which tests only an order. Over 17 cases, the energy of an atom's whole removal from one flat face in r²SCAN+rVV10 put 28 of 38 like pairs (74%) in the measured order, where the mark was 75% and chance gives 50%. Those cases rest on seven slabs, and no other ligand or sort of surface was tested.", "A search with twice the effort and another seed led DFT to a form of one of the changed surfaces over 0.1 eV lower in 11 of 46 repeated cases (by up to 1.33 eV). Those repeats were made without any deeper search. On halides, slabs with 1.5 to 2.1 times the atoms changed 12 cases' energies by 0.076 eV on average (2.1% of their mean size), and by at most 0.22. VASP, on the same structures and where it found the same total moments, changed 26 cases' energies by 0.035 eV on average (1.3% of their mean size), and by at most 0.18. A finer k-mesh changed 24 cases' energies by 0.007 eV on average (0.2% of their mean size), and by at most 0.08.", "With two or more ligands on the atom, one search alone can miss a far lower form. ", "Molecules and crystals passed our check of the changes between like cases, against measured or tabulated enthalpies, which include the vibrations that these energies lack. r²SCAN+rVV10's mean errors, with their shares of the enthalpies' mean size, were 0.17 eV (5%) for 19 sublimations of halides, 0.10 eV (9%) for 13 gaseous dimers and adducts, 0.31 eV (33%) for 9 gas reactions that each exchange two to four F for Cl (half of it from InF₃ alone) and 0.33 eV (35%) for 4 reactions that form gaseous acetylacetonates. In the first two groups its values mostly lie above the enthalpies. On r²SCAN+rVV10's structures the four shares were 4, 8, 50 and 52% in HSE06-D3(BJ); 11, 10, 39 and 46% in rev-vdW-DF2; 43, 42, 41 and 53% in RPBE; 4, 5, 35 and 24% in ωB97M-V.", "Energies are electronic ones, extrapolated to no smearing, with no zero-point, thermal or entropy terms and no spin–orbit coupling. They hold for this slab and coverage, and the slab's size wasn't varied for this case.", "These are differences between minima. No barrier was calculated, nor any decomposition of the ligands, and each gas is the one written molecule, though some would condense or form larger ones."], "values": [{"quantity": "energy to take up the last ligand from its acid", "definition": "[the surface with 1 OCH₃ on its Y atom and 1 F fewer] + CH₃OH → [the surface with 2 OCH₃ on its Y atom and 2 F fewer] + HF", "eV": {"r²SCAN+rVV10": 0.57, "HSE06-D3(BJ)": 0.48, "rev-vdW-DF2": 0.52, "RPBE": 0.79, "ωB97M-V": 0.52}, "agreement": "The 4 methods with dispersion agree on the sign, and span 0.09 eV, or 16% of r²SCAN+rVV10's value. RPBE, without dispersion, has the same sign as r²SCAN+rVV10."}, {"quantity": "energy for the atom to leave with its ligands", "definition": "[the surface with 2 OCH₃ on its Y atom and 2 F fewer] → [the surface without its Y atom and 3 F] + YF(OCH₃)₂", "eV": {"r²SCAN+rVV10": 8.59, "HSE06-D3(BJ)": 8.45, "rev-vdW-DF2": 7.75, "RPBE": 5.52, "ωB97M-V": 8.94}, "agreement": "The 4 methods with dispersion agree on the sign, and span 1.19 eV, or 14% of r²SCAN+rVV10's value. RPBE, without dispersion, has the same sign as r²SCAN+rVV10."}, {"quantity": "energy for the atom to leave as its plain halide", "definition": "[the starting surface] → [the surface without its Y atom and 3 F] + YF₃", "eV": {"r²SCAN+rVV10": 8.57, "HSE06-D3(BJ)": 8.31, "rev-vdW-DF2": 7.67, "RPBE": 5.84, "ωB97M-V": 8.84}, "agreement": "The 4 methods with dispersion agree on the sign, and span 1.17 eV, or 14% of r²SCAN+rVV10's value. RPBE, without dispersion, has the same sign as r²SCAN+rVV10."}, {"quantity": "energy of the whole removal from this site", "definition": "[the starting surface] + 2 CH₃OH → [the surface without its Y atom and 3 F] + YF(OCH₃)₂ + 2 HF", "eV": {"r²SCAN+rVV10": 9.72, "HSE06-D3(BJ)": 9.39, "rev-vdW-DF2": 8.77, "RPBE": 7.05, "ωB97M-V": 9.97}, "agreement": "The 4 methods with dispersion agree on the sign, and span 1.20 eV, or 12% of r²SCAN+rVV10's value. RPBE, without dispersion, has the same sign as r²SCAN+rVV10."}, {"quantity": "energy to take up the last ligand from another reagent", "definition": "[the surface with 1 OCH₃ on its Y atom and 1 F fewer] + Si(CH₃)₃(OCH₃) → [the surface with 2 OCH₃ on its Y atom and 2 F fewer] + SiF(CH₃)₃", "eV": {"r²SCAN+rVV10": 0.02, "HSE06-D3(BJ)": -0.03, "rev-vdW-DF2": 0.01, "RPBE": 0.18, "ωB97M-V": 0.0}, "agreement": "The 4 methods with dispersion lie on both sides of zero, and span 0.05 eV."}, {"quantity": "energy of the whole removal from this site by that reagent", "definition": "[the starting surface] + 2 Si(CH₃)₃(OCH₃) → [the surface without its Y atom and 3 F] + YF(OCH₃)₂ + 2 SiF(CH₃)₃", "eV": {"r²SCAN+rVV10": 8.63, "HSE06-D3(BJ)": 8.37, "rev-vdW-DF2": 7.76, "RPBE": 5.82, "ωB97M-V": 8.93}, "agreement": "The 4 methods with dispersion agree on the sign, and span 1.17 eV, or 14% of r²SCAN+rVV10's value. RPBE, without dispersion, has the same sign as r²SCAN+rVV10."}], "states": {"about": "All of these are r²SCAN+rVV10's, unless a key names another method. An atom's number is its place in the cell, and a bonded neighbour is any atom within about 1.3 times the sum of the covalent radii. A slab's gap and edges are those of the whole thin slab at its k-points, surface states and underside included, so they aren't the material's own. Where a molecule has no bound empty level, its LUMO is a state of its box. The dipole is the whole cell's, and is positive where its positive end is on top. Numbers differ from state to state. Positions are those of the reacting atom, its ligands and their bonded neighbours, or of the atoms around a vacancy, with the vacuum along +z.", "each": [{"state": "the starting surface", "formula": "Y₄₈O₆₆F₁₂", "bonded_neighbours_Å": {"Y102": "O86 2.19, O85 2.19, O84 2.19, F121 2.33, F123 2.33, F122 2.33"}, "bonds_that_tie_it_to_the_surface_Å": {"Y102": [2.19, 2.19, 2.19, 2.33, 2.33, 2.33]}, "bader_charges_e": {"Y102": 2.26}, "gap_eV": {"r²SCAN+rVV10": 4.25, "HSE06-D3(BJ)": 5.17}, "band_edges_from_the_vacuum_eV": {"r²SCAN+rVV10": {"highest_filled": -6.06, "lowest_empty": -1.8}, "HSE06-D3(BJ)": {"highest_filled": -6.75, "lowest_empty": -1.59}}, "dipole_e_Å": 0.07, "positions_Å": "O84 9.13 14.06 12.33; O85 7.61 10.98 12.33; O86 5.71 13.84 12.33; Y102 7.48 12.96 13.26; F121 7.43 14.99 14.40; F122 9.27 11.99 14.40; F123 5.75 11.90 14.40"}, {"state": "the surface with 1 OCH₃ on its Y atom and 1 F fewer", "formula": "Y₄₈CH₃O₆₇F₁₁", "bonded_neighbours_Å": {"Y102": "O84 2.18, O86 2.19, O85 2.20, O126 2.37, F122 2.34, F121 2.34"}, "bonds_that_tie_it_to_the_surface_Å": {"Y102": [2.18, 2.19, 2.2, 2.34, 2.34]}, "ligands'_bonds_to_metal_atoms_Å": ["OCH₃: O126–Y101 2.44, O126–Y102 2.37, O126–Y111 2.47"], "rise_from_its_starting_place_Å": 0.0, "bader_charges_e": {"Y102": 2.24, "O126": -1.31, "sum over the ligands": -0.79}, "gap_eV": {"r²SCAN+rVV10": 4.24, "HSE06-D3(BJ)": 5.15}, "dipole_e_Å": 0.23}, {"state": "the surface with 2 OCH₃ on its Y atom and 2 F fewer", "formula": "Y₄₈C₂H₆O₆₈F₁₀", "bonded_neighbours_Å": {"Y102": "O86 2.19, O84 2.20, O85 2.21, O130 2.38, O125 2.38, F121 2.34"}, "bonds_that_tie_it_to_the_surface_Å": {"Y102": [2.19, 2.2, 2.21, 2.34]}, "ligands'_bonds_to_metal_atoms_Å": ["OCH₃: O125–Y101 2.44, O125–Y102 2.38, O125–Y111 2.46", "OCH₃: O130–Y99 2.44, O130–Y102 2.38, O130–Y109 2.47"], "rise_from_its_starting_place_Å": 0.0, "bader_charges_e": {"Y102": 2.23, "O125": -1.31, "O130": -1.31, "sum over the ligands": -1.59}, "gap_eV": {"r²SCAN+rVV10": 4.22, "HSE06-D3(BJ)": 5.14}, "band_edges_from_the_vacuum_eV": {"r²SCAN+rVV10": {"highest_filled": -5.77, "lowest_empty": -1.55}, "HSE06-D3(BJ)": {"highest_filled": -6.46, "lowest_empty": -1.32}}, "dipole_e_Å": 0.37, "positions_Å": "O84 9.13 14.07 12.33; O85 7.61 10.97 12.32; O86 5.70 13.82 12.32; Y99 5.63 9.86 13.19; Y101 5.73 16.12 13.20; Y102 7.47 12.96 13.26; Y109 3.84 13.10 13.55; Y111 9.43 16.04 13.55; F121 9.26 11.99 14.41; O125 7.43 14.98 14.52; C126 7.13 15.04 15.91; H127 7.54 14.17 16.44; H128 7.55 15.94 16.37; H129 6.04 15.05 16.08; O130 5.76 11.90 14.53; C131 5.85 11.52 15.90; H132 5.28 12.20 16.54; H133 5.46 10.51 16.05; H134 6.89 11.52 16.25"}, {"state": "CH₃OH", "formula": "CH₄O", "bonded_neighbours_Å": {"H1": "O2 0.96"}, "bader_charges_e": {"H1": 0.56, "O2": -1.11}}, {"state": "HF", "formula": "HF", "bonded_neighbours_Å": {"H1": "F2 0.92"}, "bader_charges_e": {"H1": 0.72, "F2": -0.72}}, {"state": "the surface without its Y atom and 3 F", "formula": "Y₄₇O₆₆F₉", "other_starts_relaxed_by_dft_lie_higher_by_eV": [0.17, 0.38, 0.61], "bonded_neighbours_Å": {"O85": "Y109 2.07, Y61 2.15, Y99 2.30", "O84": "Y110 2.07, Y59 2.15, Y100 2.30", "O86": "Y108 2.07, Y60 2.15, Y101 2.31", "F121": "Y109 2.23, Y100 2.24", "F122": "Y108 2.23, Y99 2.24", "F120": "Y110 2.23, Y101 2.24", "Y110": "O84 2.07, O117 2.23, O88 2.24, O92 2.28, F120 2.23", "Y108": "O86 2.07, O119 2.23, O89 2.23, O90 2.28, F122 2.23"}, "gap_eV": {"r²SCAN+rVV10": 3.64, "HSE06-D3(BJ)": 4.48}, "dipole_e_Å": 0.29, "positions_Å": "O84 9.35 14.15 12.23; O85 7.58 10.74 12.23; O86 5.52 13.98 12.23; Y108 4.05 13.18 13.46; Y110 9.39 15.81 13.46; F120 7.50 15.48 14.60; F121 9.66 11.68 14.60; F122 5.29 11.71 14.60"}, {"state": "YF(OCH₃)₂", "formula": "YC₂H₆O₂F", "bonded_neighbours_Å": {"Y1": "F2 2.02, O3 2.02, O8 2.02"}, "bader_charges_e": {"Y1": 2.25, "F2": -0.79, "O3": -1.31, "O8": -1.31}, "homo_lumo_gap_eV": {"r²SCAN+rVV10": 4.37, "HSE06-D3(BJ)": 5.12}, "positions_Å": "Y1 9.56 9.41 7.92; F2 10.28 9.18 6.04; O3 8.18 8.11 8.62; C4 7.24 7.22 9.13; H5 6.22 7.58 8.96; H6 7.33 6.23 8.66; H7 7.37 7.09 10.22; O8 10.29 10.88 9.09; C9 10.79 11.88 9.92; H10 10.13 12.76 9.93; H11 10.88 11.53 10.96; H12 11.78 12.22 9.60"}, {"state": "YF₃", "formula": "YF₃", "bonded_neighbours_Å": {"Y1": "F2 1.99, F4 1.99, F3 1.99"}, "bader_charges_e": {"Y1": 2.32, "F4": -0.77}}, {"state": "Si(CH₃)₃(OCH₃)", "formula": "SiC₄H₁₂O", "bonded_neighbours_Å": {"Si1": "O14 1.65, C6 1.86, C10 1.87, C2 1.87"}, "bader_charges_e": {"Si1": 3.05, "C10": -0.73, "O14": -1.42}}, {"state": "SiF(CH₃)₃", "formula": "SiC₃H₉F", "bonded_neighbours_Å": {"Si1": "F2 1.61, C11 1.86, C3 1.86, C7 1.86"}, "bader_charges_e": {"Si1": 3.06, "F2": -0.88, "C11": -0.75}}]}, "run_times": ["r²SCAN+rVV10 relaxation in our DFT code, with the learned potential PET-MAD choosing the steps, 9 runs (122 to 134 atoms): 54 to 273 s each on 16 vCPUs (AMD EPYC, AMD EPYC 9755, Intel Xeon).", "r²SCAN+rVV10 single point in our DFT code, with a search for lower electronic states, 9 runs (122 to 134 atoms): 121 to 368 s each on 16 vCPUs (AMD EPYC, AMD EPYC 9755, Intel Xeon, Intel Xeon 6975P-C, Intel Xeon Platinum 8488C).", "search for low forms with the learned potential PET-MAD and D3(BJ), 7 runs (122 to 134 atoms): 1,302 to 3,723 s each on 16 vCPUs (AMD EPYC, Intel Xeon).", "search for low forms with the learned potential PET-MAD and D3(BJ) (126 atoms): 2,419 s on 32 vCPUs (AMD EPYC).", "rev-vdW-DF2 single point in our DFT code, with a search for lower electronic states, 4 runs (122 to 134 atoms): 57 to 274 s each on 16 vCPUs (AMD EPYC, AMD EPYC 9755, Intel Xeon).", "RPBE single point in our DFT code, with a search for lower electronic states, 4 runs (122 to 134 atoms): 64 to 126 s each on 16 vCPUs (AMD EPYC, AMD EPYC 9755, Intel Xeon).", "HSE06-D3(BJ) single point in our DFT code, with a search for lower electronic states (126 atoms): 28 s on one H200.", "ωB97M-V single point in our DFT code, with a search for lower electronic states (126 atoms): 46 s on one H200.", "HSE06-D3(BJ) single point in our DFT code, with a search for lower electronic states (130 atoms): 1,556 s on 16 vCPUs (Intel Xeon).", "a run of our DFT code that needed more memory (130 atoms): 1,227 s on 16 vCPUs (AMD EPYC).", "ωB97M-V single point in our DFT code, with a search for lower electronic states, 3 runs (122 to 134 atoms): 52 to 58 s each on one H100.", "HSE06-D3(BJ) single point in our DFT code, with a search for lower electronic states, 2 runs (122 to 134 atoms): 22 to 23 s each on one H100.", "search for a molecule's low forms with the learned potential OrbMol-v2, 6 runs (2 to 18 atoms): 9 to 34 s each on 8 vCPUs (AMD EPYC, Intel Xeon).", "r²SCAN+rVV10 relaxation of a molecule in our DFT code, with the learned potential OrbMol-v2 choosing the steps, 6 runs (2 to 18 atoms): 12 to 43 s each on 16 vCPUs (AMD EPYC, Intel Xeon).", "r²SCAN+rVV10 single point of a molecule in our DFT code, with a search for lower electronic states, 5 runs (2 to 18 atoms): 32 to 57 s each on 8 vCPUs (AMD EPYC).", "rev-vdW-DF2 single point of a molecule in our DFT code, with a search for lower electronic states, 6 runs (2 to 18 atoms): 18 to 168 s each on 8 vCPUs (AMD EPYC, Intel Xeon).", "RPBE single point of a molecule in our DFT code, with a search for lower electronic states, 6 runs (2 to 18 atoms): 9 to 116 s each on 8 vCPUs (AMD EPYC, Intel Xeon).", "HSE06-D3(BJ) single point of a molecule in our DFT code, with a search for lower electronic states, 4 runs (2 to 14 atoms): 19 to 38 s each on 8 vCPUs (AMD EPYC).", "ωB97M-V single point of a molecule in our DFT code, with a search for lower electronic states, 3 runs (2 to 6 atoms): 66 to 103 s each on 8 vCPUs (AMD EPYC).", "a run of our DFT code that needed more memory, 2 runs (12 to 14 atoms): 55 to 62 s each on 8 vCPUs (AMD EPYC).", "r²SCAN+rVV10 single point of a molecule in our DFT code, with a search for lower electronic states (12 atoms): 44 s on 16 vCPUs (AMD EPYC).", "HSE06-D3(BJ) single point of a molecule in our DFT code, with a search for lower electronic states (12 atoms): 46 s on 16 vCPUs (AMD EPYC).", "ωB97M-V single point of a molecule in our DFT code, with a search for lower electronic states (12 atoms): 250 s on 16 vCPUs (Intel Xeon).", "HSE06-D3(BJ) single point of a molecule in our DFT code, with a search for lower electronic states (18 atoms): 10 s on one H200.", "ωB97M-V single point of a molecule in our DFT code, with a search for lower electronic states, 2 runs (14 to 18 atoms): 18 to 20 s each on one H200."]}